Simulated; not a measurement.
{"formula": "Ca8InGa2", "space_group": "C2/m", "property": "magnetic ground state among collinear orders", "method": {"name": "r²SCAN", "program": "dft", "known_error": "On metals with no moment on V to Ni or in an f shell in our tests, it told rightly whether a magnet has a net moment or is an antiferromagnet in 4 of 7, gave moments to 7 of 18 that have no magnetic order, and made weak magnets' moments several times too large. Its competing phases and elements may have used any of our builds. Put on one zero, their energies agreed within 0.13 meV per atom in nine of ten, but about one magnetic run in fifty ended in another state."}, "notes": ["The moments are spins alone, and a site's is that within a sphere whose radius is about 0.4 of its atom's shortest bond.", "A label such as Ca1 counts that element's sites, in the structure's order.", "The polarisation is averaged over about 0.1 eV."], "caution": "Some of these results are doubtful; see the notes after them.", "structure": {"cell": {"a": 18.627, "b": 5.333, "c": 7.532, "beta": 111.07}, "sites": [["Ca", "4i", 0.0997, 0, 0.4593], ["Ca", "4i", 0.1726, 0, 0.9598], ["Ca", "4i", 0.3033, 0, 0.6964], ["Ca", "4i", 0.4701, 0, 0.2176], ["In", "2a", 0, 0, 0], ["Ga", "4i", 0.3205, 0, 0.3082]], "relaxed_in": "r²SCAN", "starting_structure": "a calculated one from the Alexandria database"}, "values": {"magnetic_order": "ferromagnetic", "kind_of_order_is_decided_in_this_method": false, "net_moment_μB_per_formula_unit": 0.8, "magnetisation_T": 0.027, "site_moments_μB": {"Ca1": 0.06, "In": -0.08}, "spin_polarisation_at_fermi_level_percent": 52, "list_of_orders": [{"order": "parallel spins", "energy_meV_per_magnetic_atom": 0}, {"order": "no moments", "energy_meV_per_magnetic_atom": 9.8}]}, "ground_state": {"method": "r²SCAN", "program": "dft", "energy_above_hull_meV_per_atom": 8}, "notes_on_the_results": {"notes": ["By their coarse meshes of k-points, the list's energies can be several meV off.", "The magnetic order is undecided, since no order with opposed spins was tried. The values are for parallel spins. DFT often gives a metal weak moments that the real one lacks, so this one's may not be real.", "This is the lowest state found from two collinear starts. The list's distances and energies, per magnetic atom, are from rougher runs with fewer k-points, on the structure relaxed from parallel spins. With the full k-points, and relaxed only where that promised a gain, the best other state lies 9.9 meV per magnetic atom higher. Most of the moment lies outside the spheres of the atoms that count as magnetic, so these energies aren't couplings between those atoms' spins. The atoms that count as magnetic here are 1/4 of the Ca and all of the In."]}}